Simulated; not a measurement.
{"material": "amorphous Ge₅₀Sb₁₁Se₃₉", "nominal_atomic_percent": {"Ge": 50.0, "Sb": 11.0, "Se": 39.0}, "how_its_cells_were_made": "A learned potential (a NEP) cooled 6 melts of about 100 atoms (starting temperature 1200 K) at 0.7 K/ps, under 0.3 GPa, and another, PET-MAD, annealed them. VASP, in r²SCAN+rVV10 without spin, then relaxed each glass's atoms and volume at 0 K. The melts were cooled under a load, which was chosen to bring six trial glasses near their measured densities. So fast a quench leaves more disorder than a real glass has, and the composition may really crystallise or unmix.", "cell": "Number 1 of 6. One cell's values scatter about the glass's.", "atoms_in_the_cell": {"Ge": 49, "Sb": 10, "Se": 38}, "structure": {"method": "A learned potential's quench, last relaxed in r²SCAN+rVV10 by our DFT code.", "cubic_cell_side_angstrom": 13.708, "positions_angstrom": {"Ge": [[1.42, 3.52, 7.41], [2.09, 7.2, 10.67], [9.29, 4.99, 11.32], [3.68, 7.78, 8.75], [10.28, 0.94, 1.21], [9.09, 13.32, 3.21], [9.92, 8.75, 2.36], [8.57, 8.88, 11.22], [0.27, 13.47, 6.99], [12.24, 5.6, 8.56], [8.94, 6.94, 0.98], [11.67, 0.54, 6.12], [0.78, 5.48, 11.89], [11.04, 6.85, 6.6], [0.25, 11.32, 8.33], [12.93, 6.69, 13.34], [12.7, 7.24, 4.8], [4.94, 13.29, 3.83], [10.7, 3.31, 0.58], [5.59, 2.02, 1.16], [6.28, 4.07, 4.89], [1.7, 4.03, 5.0], [12.43, 0.35, 11.56], [10.09, 1.21, 11.11], [9.69, 5.45, 8.95], [12.53, 4.8, 1.2], [1.51, 1.26, 8.5], [0.13, 8.28, 1.29], [0.64, 1.83, 10.77], [2.67, 7.95, 6.41], [8.14, 1.42, 9.3], [12.02, 5.27, 3.52], [1.85, 10.03, 12.16], [4.23, 11.46, 6.57], [6.25, 2.74, 10.99], [1.28, 11.13, 4.39], [13.05, 3.95, 10.59], [12.04, 11.31, 13.34], [10.97, 3.36, 11.89], [12.27, 8.89, 3.05], [2.59, 11.83, 9.29], [9.27, 10.65, 6.13], [7.51, 0.58, 6.58], [1.43, 6.54, 4.76], [13.07, 3.39, 4.66], [6.1, 8.7, 12.16], [2.88, 2.53, 11.89], [8.97, 7.83, 8.98], [3.49, 2.92, 3.69]], "Sb": [[7.8, 11.48, 8.95], [8.45, 6.32, 5.48], [5.8, 5.96, 8.48], [8.42, 4.38, 1.49], [2.58, 4.53, 13.61], [3.32, 10.01, 2.98], [12.58, 11.54, 3.26], [6.76, 10.47, 1.59], [10.33, 7.23, 12.43], [2.41, 7.3, 2.36]], "Se": [[4.59, 5.31, 6.31], [4.89, 1.23, 12.53], [7.12, 8.04, 7.43], [0.9, 9.76, 6.39], [7.13, 4.71, 12.37], [12.52, 1.23, 3.83], [6.51, 12.11, 5.6], [12.5, 0.03, 0.34], [4.49, 9.17, 5.18], [0.75, 3.38, 1.35], [12.69, 11.78, 11.0], [12.59, 3.4, 7.16], [1.95, 13.26, 5.21], [4.9, 1.76, 5.27], [9.48, 11.02, 10.85], [0.76, 10.54, 0.55], [1.49, 5.68, 8.31], [4.13, 3.76, 10.18], [9.79, 4.52, 3.85], [9.49, 13.15, 7.84], [4.5, 10.21, 8.98], [8.49, 9.07, 4.23], [10.73, 9.01, 7.74], [6.75, 13.41, 2.05], [8.86, 0.45, 13.04], [5.92, 11.02, 12.95], [3.31, 1.32, 1.92], [6.63, 13.41, 10.15], [8.21, 4.36, 7.41], [3.67, 0.24, 8.74], [2.72, 12.14, 11.68], [3.24, 8.19, 12.7], [4.91, 4.62, 2.83], [6.64, 7.71, 0.75], [8.74, 1.51, 4.69], [0.41, 8.96, 10.62], [11.58, 11.67, 5.63], [9.35, 10.59, 0.94]]}}, "density": {"method": "The volume that VASP's r²SCAN+rVV10 gave after the learned potential's quench.", "known_error": "It was about 4% under the measured density in 32 chalcogenide glasses and films.", "g_per_cm3": 5.01}, "thermal_conductivity": {"method": "Calculated by the harmonic theory of Allen and Feldman, in r²SCAN+rVV10 without spin, by our plane-wave PAW DFT code. That relaxed the cell's atoms again at its volume, to 0.003 eV/Å, and found its force constants by perturbation theory, at 300 eV and Γ. They were interpolated to 4×4×4 wavevectors, with the long-ranged forces of the Born charges. A mode's diffusivity sums its couplings to the others by the heat flux, and we gave that sum's delta function a Gaussian's standard deviation of 0.44 meV, which is four spacings of the lower half of the modes. The modes have Bose–Einstein statistics, and the structure is frozen at every temperature. Anharmonicity, the long free paths of sound waves, any electrons' heat and a film's interfaces are left out.", "known_error": "It usually reads low, and it failed its check on changes. For about 35 chalcogenide glasses and films at room temperature, it gave a median of about 0.75 of the measured value, and 0.6 to 1.15 for eight in ten. Most bulk selenides read about 0.7, as did Ge₂Sb₂Te₅, the best-measured film, while one laboratory's films and two Te-rich glasses mostly read high. It followed the changes among bulk Ge–Ga–Se glasses, but among like tellurides it did worse than assuming none. Other temperatures are unchecked, and many such glasses soften or crystallise below 600 K.", "at_300_k_w_per_m_k": 0.215, "along_x_y_and_z_at_300_k_w_per_m_k": [0.207, 0.221, 0.218], "by_temperature_w_per_m_k": {"100 K": 0.19, "150 K": 0.204, "200 K": 0.21, "250 K": 0.213, "300 K": 0.215, "400 K": 0.217, "500 K": 0.218, "600 K": 0.218}}, "dielectric_response": {"method": "Perturbation theory in r²SCAN+rVV10 by our DFT code, on one shifted k-point, with the ions' part from the harmonic modes at Γ. One soft mode can dominate that part in a cell.", "known_error": "These weren't checked against measurements, and defect levels in a quenched cell's gap can inflate them. In 99 chalcogenide cells the electronic constant was a median 6% above that of a method in VASP, and the static one 9%. In this cell, the program warned that the k-points may be too few for this response.", "electronic_dielectric_constant": 16.4, "static_dielectric_constant": 32.8, "mean_born_charges_e": {"Ge": 1.51, "Sb": 1.45, "Se": -2.32}}, "run_times": ["r²SCAN+rVV10 relaxation, perturbation theory with a field and Allen–Feldman sums in our DFT code (97 atoms): 649 s on 16 vCPUs (AMD EPYC)."]}